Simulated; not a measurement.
{"property": "adsorption energy", "adsorbate": "AlH3(NMe3)", "adsorbate_name": "trihydrido(trimethylamine)aluminium", "adsorbate_formula": "C3H12AlN", "surface": "Ru(0001), with a quarter layer of O in hcp hollows (2×2)", "series": ["Adsorption of compounds of Al on Ru(0001), with a quarter layer of O in hcp hollows (2×2), changing the ligands", "Adsorption of AlH3(NMe3) on the metals, nitrides and oxides that meet in selective deposition, changing the surface", "Adsorption of AlH3(NMe3) on Ru(0001), changing how the surface is ended"], "definition": "The energy of the slab with one adsorbate, less those of the relaxed clean slab and the free adsorbate, so that a negative one means binding. It has no zero-point, thermal or spin–orbit term.", "method": "Plane-wave PAW DFT, with a dipole correction and Gaussian smearing of 0.2 eV, extrapolated to none. r²SCAN+rVV10 relaxed the slabs at a cutoff of 570 eV with a shifted 2×2 mesh, and their energies are single points with a shifted 3×3 mesh. rev-vdW-DF2 and vdW-DF2 each relaxed the lowest structure and its references again, with no search of its own (so a looser form may be lower in it) and with the slab scaled to its own lattice, at 510 eV (570 for vdW-DF2). The free adsorbate is in a box, at Γ with 0.01 eV of smearing, relaxed from a conformer that the learned potential OrbMol chose. The DFT code's cutoffs are the middle of a smooth edge, and its single points have its search for lower electronic states. The slab's runs have no spin.", "slab": "The slab was cut from the bulk crystal, with 4 atomic layers. The lowest 2 are held at the bulk's places. Its cell has 64 Ru and 4 O, and one adsorbate on one side, which is 0.99 per nm².", "search": "The learned potential PET-MAD with D3 and another learned potential proposed poses from 240 starts and 48 further moves. DFT took a few steps in 16 trials, and went on to relax 4. The search was for the whole molecule, and didn't look for its reactions, whose products may lie much lower. Starts were put in contact, so a barrier may lie between the gas and a structure here.", "known_errors": "This sort of face wasn't checked against measurements. On others r²SCAN+rVV10 mostly bound small adsorbates too strongly, with mean errors of 23% for atoms, radicals and CO on bare metals, 31% for other molecules there and 41% on bare conducting compounds. Against the RPA on its own structures, on Cu, Ru, Mo and TiN, r²SCAN+rVV10 bound molecules more strongly by 0.42 eV on average (44%, in 38 cases), and atoms and radicals by 0.45 eV (12%, in 17). rev-vdW-DF2 did so by 21% and 13%. In 70 random cases, two searches that were at least as thorough as this one differed by over 0.05 eV in five (by up to 1.2 eV, or about 50%), and in a sixth only one of them found a minimum with the molecule whole. So a lower structure is missed in a few per cent or more. In 25 cases, 1.3 to 2 times the area moved the energy by 0.02 eV on average (1%), and 0.19 at most. On ten metallic faces two more held layers moved CO's and O's energies by 0.06 eV on average (2%), and by 0.13 at most.", "adsorption_energy_eV": {"r²SCAN+rVV10": -2.25, "rev-vdW-DF2": -1.99, "vdW-DF2": -1.49}, "agreement": "The 3 functionals agree on the sign. They span 0.76 eV, or 34% of r²SCAN+rVV10's value.", "lower_product_from_another_start": {"about": "So in r²SCAN+rVV10 the whole adsorbate is at best metastable. The barrier to this wasn't calculated and may be high, and other products may lie lower.", "binding": "It is split into C3H11AlN (bonded to the surface's O and Ru) and H (bonded to the surface's Ru). Within the adsorbate 1 Al–H bond opened. Within the slab 2 Ru–O bonds opened.", "energy_from_the_same_zero_eV": {"r²SCAN+rVV10": -4.21, "rev-vdW-DF2": -3.78, "vdW-DF2": -2.55}}, "log10_of_the_desorption_rate_per_s": {"about": "Only an estimate, which takes the binding energy for the barrier. Its prefactor of 1e16 per second is assumed, and could be off by two or three powers of ten. Each 0.1 eV of error in the energy is about another, and r²SCAN+rVV10 mostly binds too strongly, so the true rate is probably higher, and may lie outside the range. A reaction may come first.", "150 °C": {"r²SCAN+rVV10": -11, "range_over_the_functionals": [-11, -2]}, "300 °C": {"r²SCAN+rVV10": -4, "range_over_the_functionals": [-4, 3]}}, "in_r²SCAN+rVV10": {"geometry": {"about": "A bond here is a distance within 0.4 Å of the sum of two covalent radii, or 0.3 Å with H.", "binding": "1 of its H is bonded to 1 Ru of the surface; its Al is bonded to 1 O of the surface.", "bonds_to_the_surface": {"adsorbate H (which had bonds to 1 Al) to surface Ru": {"ang": [1.68], "bond_index_ICOBI": [0.38]}, "adsorbate Al (which had bonds to 3 H and 1 N) to surface O (which had bonds to 3 Ru)": {"ang": [2.0], "bond_index_ICOBI": [0.38]}}, "height_of_its_lowest_Al_over_the_outermost_O_ang": 1.46, "its_most_changed_bonds_free_and_adsorbed_ang": {"Al–H": [[1.602, 1.832], [1.603, 1.605], [1.601, 1.602]], "Al–N": [[2.04, 2.136]]}, "largest_move_in_the_slab_but_for_H_ang": {"O": 0.11}, "shortest_distance_to_its_periodic_images_ang": 6.53}, "parts_of_the_energy_eV": {"straining_the_slab": 0.13, "straining_the_adsorbate": 0.86, "joining_the_two_in_those_shapes": -3.24}, "rVV10's_term_within_the_whole_eV": -0.52, "bader_charges_e": {"net_on_the_adsorbate's_atoms": 0.41, "at_its_closest_bonds_before_and_after": {"adsorbate H (which had bonds to 1 Al)": [-0.78, -0.5], "surface Ru": [-0.01, 0.03], "adsorbate Al (which had bonds to 3 H and 1 N)": [2.32, 2.38], "surface O (which had bonds to 3 Ru)": [-0.93, -1.17]}}, "dipole_of_the_free_adsorbate_debye": 5.29, "work_function_clean_and_covered_eV": [5.29, 4.14], "d_band_centre_of_the_clean_site_from_the_fermi_level_eV": {"Ru": -1.64}, "structure": {"about": "In Å, from the slab's nearest atom, with z along the outward normal.", "cell_ang": [[10.788, 0.0, 0.0], [-5.394, 9.343, 0.0], [0.0, 0.0, 28.0]], "adsorbate": ["Al -1.38 -0.77 2.67", "H -0.01 -0.05 1.68", "H -2.47 0.33 3.07", "H -1.05 -2.25 3.19", "C -0.69 -0.24 5.41", "N -0.02 0.02 4.12", "C 0.18 1.47 3.96", "C 1.27 -0.68 4.09", "H -1.65 0.28 5.43", "H -0.86 -1.31 5.52", "H -0.06 0.11 6.24", "H -0.79 1.97 3.91", "H 0.75 1.87 4.81", "H 0.72 1.66 3.04", "H 1.91 -0.34 4.91", "H 1.11 -1.75 4.17", "H 1.77 -0.47 3.14"], "nearest_atoms_of_the_slab": ["Ru 0.00 0.00 0.00", "O -2.60 -1.51 1.28", "O 2.75 -1.55 1.19", "O 0.03 3.16 1.18", "Ru -2.68 0.13 0.04", "Ru -1.23 -2.39 0.04", "Ru 1.31 -2.37 0.05", "Ru 1.46 2.31 0.06", "Ru 2.73 0.11 0.05", "Ru -1.39 2.33 0.05", "Ru -3.93 2.31 0.05"]}}, "as_the_other_functionals_relaxed_it": {"rev-vdW-DF2": {"lattice_longer_by_percent": 0.5, "bond_from_its_H_to_Ru_ang": 1.69}, "vdW-DF2": {"lattice_longer_by_percent": 3.6, "bond_from_its_H_to_Ru_ang": 1.76}}, "orbital_levels_from_the_vacuum_eV": {"about": "An empty level within 1.2 eV of the vacuum is left out.", "r²SCAN+rVV10": {"free_adsorbate": {"highest_filled": -6.37}}}, "runs_below": "They are those on the slab with its adsorbate, and any that ran out of memory. The references' had like inputs, and are left out with their warnings. The first steps were stopped after six on purpose, which the DFT code can call a failure.", "run_times": ["relaxations with a learned potential, and not DFT (85 atoms): 43 s on one shared H100.", "search for poses with the learned potential PET-MAD-S 1.6.0 and D3 (85 atoms): 967 s on 16 vCPUs (AMD EPYC).", "r²SCAN+rVV10 first steps from several poses in the DFT code, 5 runs (85 atoms): 325 to 1,891 s each on 8 vCPUs (AMD EPYC).", "r²SCAN+rVV10 relaxation, 4 runs (85 atoms): 637 to 1,464 s each on 8 vCPUs (AMD EPYC).", "r²SCAN+rVV10 single point, 2 runs (85 atoms): 476 to 963 s each on 8 vCPUs (AMD EPYC).", "rev-vdW-DF2 relaxation, 2 runs (85 atoms): 212 to 600 s each on 8 vCPUs (AMD EPYC).", "rev-vdW-DF2 single point, 2 runs (85 atoms): 117 to 140 s each on 8 vCPUs (AMD EPYC).", "vdW-DF2 relaxation, 2 runs (85 atoms): 618 to 702 s each on 8 vCPUs (AMD EPYC).", "vdW-DF2 single point, 2 runs (85 atoms): 121 to 152 s each on 8 vCPUs (AMD EPYC)."]}